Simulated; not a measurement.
{"formula": "C28H16N10NiS4", "space_group": "I-4", "property": "effective masses", "method": {"name": "r²SCAN+rVV10 without spin–orbit coupling or phonons, as the bare bands' conductivity masses, averaged over each edge's carriers at 300 K", "program": "The DFT code and BoltzTraP2 26.3.1"}, "notes": ["A carrier's mass is the harmonic mean over directions.", "The distance to the next band is the least at one k-point, among the states within 0.1 eV of the edge.", "A density-of-states mass is that of one band with both spins which would hold as many carriers.", "The moments are held in their order, which a real crystal may have lost at 300 K. Another order, even of nearly the same energy, can halve or double a heavy mass.", "Values are capped at 50 mₑ. A heavier mass is only rough, and the interpolation's noise can make it far too light.", "Coordinates of k are in the reciprocal axes of the conventional cell.", "The remaining notes are on the crystal's structure and ground state.", "Without a U, the gap in r²SCAN+rVV10 of a compound with moments on an open d shell can be several times too narrow.", "r²SCAN+rVV10 can choose the wrong magnetic order, or give one to a crystal that really has none."], "caution": "Some of these results are doubtful; see the notes after them.", "structure": {"cell": {"a": 10.257, "c": 12.779}, "sites": [["Ni", "2a", 0, 0, 0], ["C", "8g", 0.0057, 0.2829, 0.4792], ["C", "8g", 0.0215, 0.2767, 0.5871], ["C", "8g", 0.0765, 0.6804, 0.6551], ["C", "8g", 0.0816, 0.1923, 0.1426], ["C", "8g", 0.1104, 0.6655, 0.4412], ["C", "8g", 0.1231, 0.2896, 0.9906], ["C", "8g", 0.1316, 0.3071, 0.8826], ["N", "4e", 0, 0, 0.1593], ["N", "8g", 0.0414, 0.1001, 0.2123], ["N", "8g", 0.0766, 0.1804, 0.0398], ["H", "8g", 0.0617, 0.6863, 0.7388], ["H", "8g", 0.0805, 0.2466, 0.4268], ["H", "8g", 0.1102, 0.2357, 0.619], ["H", "8g", 0.1011, 0.2295, 0.8305], ["S", "8g", 0.145, 0.339, 0.1877]], "relaxed_in": "r²SCAN+rVV10", "starting_structure": "a measured one from the Crystallography Open Database"}, "values": {"electron_mass_mₑ": 2.5, "electron_masses_by_direction_mₑ": {"in the ab plane": 1.7, "along c": 28}, "electron_density_of_states_mass_mₑ": 2.9, "effective_density_of_conduction_states_at_300_K_per_cm3": 1.3e+20, "conduction_bottom_at": "zone-boundary point k = (0.5, 0.5, 0)", "distance_to_the_next_conduction_band_of_its_spin_eV": 0.05, "distance_to_the_conduction_bottom_of_the_other_spin_eV": 0.09, "hole_mass_mₑ": "over 50", "hole_masses_by_direction_mₑ": {"in the ab plane": "over 50", "along c": "over 50"}, "hole_density_of_states_mass_mₑ": 11, "effective_density_of_valence_states_at_300_K_per_cm3": 8.7e+20, "valence_top_at": "zone-boundary point k = (0.5, 0.5, 0)", "distance_to_the_next_valence_band_of_its_spin_eV": 0.26, "distance_to_the_valence_top_of_the_other_spin_eV": 0.21}, "ground_state": {"method": "r²SCAN+rVV10", "program": "dft", "energy_above_hull_meV_per_atom": 268, "magnetic_order": "ferromagnetic", "kind_of_order_is_decided_in_this_method": false}, "notes_on_the_results": {"notes": ["Holes, whose edge lies at the zone-boundary point k = (0.5, 0.5, 0): 130 mₑ in the ab plane and 150 along c, with a harmonic mean of 140. Their density-of-states mass, that of one band with both spins which would hold as many carriers as all their valleys do, is 10.6 mₑ. At the edge's own wavevector, the next band of its spin lies 0.35 eV lower. Among the states within 0.1 eV of the edge, that vertical distance falls to about 0.26 eV. The other spin's edge lies about 0.21 eV lower.", "HSE06 puts the valence top at Γ, so the holes' masses may differ from these.", "The remaining notes are on the crystal's structure and ground state.", "The magnetic order is undecided, since the lowest states are too close to rank with confidence. The spins lie 9.7 Å or more apart and hardly couple, so they would be paramagnetic at all but the lowest temperatures."], "on_the_method": {"known_error": "We have no test on magnets or on crystals of molecules or on bands as narrow as its holes', whose masses depend strongly on the functional, and whose real carriers often hop as small polarons."}}, "run_times": {"this_property": ["r²SCAN+rVV10 single point with band energies, 7 runs (59 atoms, 4×4×4 k-mesh, spin-polarised): from 42 s (bands at 1 k-point) to 2.5 min (bands at 320 k-points) on 16 vCPUs, summing to 11 min.", "BoltzTraP2, band interpolation and Boltzmann transport (59 atoms, 9 bands, 366 irreducible k-points): 7 s on 4 vCPUs (AMD EPYC).", "Together these used 3.1 vCPU-hours."]}}